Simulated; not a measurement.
{"formula": "CaLa3GaSi3", "space_group": "Pmm2", "property": "magnetic ground state among collinear orders", "method": {"name": "r²SCAN", "program": "dft", "known_error": "On metals with no moment on V to Ni or in an f shell in our tests, it told rightly whether a magnet has a net moment or is an antiferromagnet in 4 of 7, gave moments to 7 of 18 that have no magnetic order, and made weak magnets' moments several times too large. Its competing phases and elements may have used any of our builds. Put on one zero, their energies agreed within 0.13 meV per atom in nine of ten, but about one magnetic run in fifty ended in another state."}, "notes": ["The moments are spins alone, and a site's is that within a sphere whose radius is about 0.4 of its atom's shortest bond.", "A label such as La1 counts that element's sites, in the structure's order.", "r²SCAN can give a metal moments that are too large, or that the real one lacks, and can choose the wrong order."], "caution": "Some of these results are doubtful; see the notes after them.", "structure": {"cell": {"a": 4.041, "b": 4.559, "c": 11.288}, "sites": [["Ca", "1a", 0, 0, 0], ["La", "1b", 0, 0.5, 0.4957], ["La", "1c", 0.5, 0, 0.277], ["La", "1d", 0.5, 0.5, 0.7788], ["Ga", "1d", 0.5, 0.5, 0.0649], ["Si", "1a", 0, 0, 0.7033], ["Si", "1b", 0, 0.5, 0.2035], ["Si", "1c", 0.5, 0, 0.572]], "relaxed_in": "r²SCAN", "starting_structure": "a calculated one, made by putting other elements into a structure from the Materials Project or the Crystallography Open Database and relaxing it with the learned potential PET-OMat"}, "values": {"magnetic_order": "antiferromagnetic", "kind_of_order_is_decided_in_this_method": false, "net_moment_μB_per_formula_unit": 0.0, "site_moments_μB": {"La1": [0.16, -0.16], "La2": [0.16, -0.16], "La3": [0.03, -0.03]}, "list_of_orders": [{"order": "the ground state's order (spins opposed in all of the La1–La2 pairs at 9.33 Å)", "energy_meV_per_magnetic_atom": -3.3}, {"order": "parallel spins", "energy_meV_per_magnetic_atom": 0}, {"order": "no moments", "energy_meV_per_magnetic_atom": 30}]}, "ground_state": {"method": "r²SCAN", "program": "dft", "energy_above_hull_meV_per_atom": 32}, "notes_on_the_results": {"notes": ["By their coarse meshes of k-points, the list's energies can be several meV off.", "The magnetic order is undecided, since the lowest states are too close to rank with confidence. One of them has a net moment of 1.0 μB per formula unit, and the values are for another. Spins are parallel out to 9.28 Å, and opposed in all of the La1–La2 pairs at 9.33 Å and in none at 9.47 Å. The spins form (001) layers 2.5 to 8.8 Å apart, two up and two down.", "This is the lowest state found from nine collinear starts. The list's distances and energies, per magnetic atom, are from rougher runs with fewer k-points, on the structure relaxed from parallel spins. With the full k-points, and relaxed only where that promised a gain, this state lies 3.9 meV per magnetic atom below parallel spins. Relaxing this order promised next to no gain, so its structure is the one to which the parallel start relaxed. The atoms that count as magnetic here are 2/3 of the La."]}}